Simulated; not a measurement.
{"formula": "C30H22N6", "space_group": "P-1", "property": "effective masses", "method": {"name": "r²SCAN+rVV10 without spin–orbit coupling or phonons, as the bare bands' conductivity masses, averaged over each edge's carriers at 300 K", "program": "The DFT code and BoltzTraP2 26.3.1"}, "notes": ["A carrier's mass is the harmonic mean over directions.", "The distance to the next band is the least at one k-point, among the states within 0.1 eV of the edge.", "A density-of-states mass gives the effective density of states at 300 K, and can lie under the conductivity mass where a band isn't parabolic.", "Values are capped at 50 mₑ. A heavier mass is only rough, and the interpolation's noise can make it far too light.", "Coordinates of k are in the reciprocal axes of the conventional cell."], "caution": "The crystal's structure or ground state is in some doubt; see the notes after the results.", "values": {"electron_mass_mₑ": 20, "electron_masses_by_direction_mₑ": {"at 13° from [011]": 10, "at 15° from [101]": 25, "at 5° from [110]": "over 50"}, "electron_density_of_states_mass_mₑ": 13, "effective_density_of_conduction_states_at_300_K_per_cm3": 1.1e+21, "conduction_bottom_at": "zone-boundary point k = (0, 0.5, −0.5)", "distance_to_the_next_conduction_band_eV": 0.06, "hole_mass_mₑ": 24, "hole_masses_by_direction_mₑ": {"at 3° from c": 11, "at 14° from [1−10]": 32, "at 26° from [110]": "over 50"}, "hole_density_of_states_mass_mₑ": 13, "effective_density_of_valence_states_at_300_K_per_cm3": 1.2e+21, "valence_top_at": "near k = (0.14, −0.31, 0.59)", "distance_to_the_next_valence_band_eV": 0.96}, "structure": {"cell": {"a": 7.739, "b": 7.963, "c": 10.61, "alpha": 112.68, "beta": 103.64, "gamma": 92.98}, "sites": [["C", "2i", 0.0066, 0.1425, 0.1289], ["C", "2i", 0.0368, 0.8299, 0.9953], ["C", "2i", 0.0448, 0.9711, 0.1276], ["C", "2i", 0.094, 0.767, 0.2561], ["C", "2i", 0.0964, 0.9432, 0.2588], ["C", "2i", 0.1619, 0.0938, 0.3889], ["C", "2i", 0.2539, 0.8242, 0.6101], ["C", "2i", 0.3254, 0.6768, 0.6271], ["C", "2i", 0.3332, 1.0026, 0.7063], ["C", "2i", 0.3274, 0.459, 0.0077], ["C", "2i", 0.3513, 0.4823, 0.8894], ["C", "2i", 0.4497, 0.4535, 0.2478], ["C", "2i", 0.4524, 0.1229, 0.167], ["C", "2i", 0.4818, 0.0285, 0.8193], ["C", "2i", 0.4756, 0.4766, 0.119], ["H", "2i", 0.0116, 0.2565, 0.2284], ["H", "2i", 0.068, 0.6963, 0.9892], ["H", "2i", 0.1368, 0.797, 0.5219], ["H", "2i", 0.193, 0.4277, 0.0144], ["H", "2i", 0.2338, 0.4666, 0.8037], ["H", "2i", 0.2711, 0.5337, 0.5572], ["H", "2i", 0.2801, 0.1193, 0.6923], ["H", "2i", 0.3071, 0.4305, 0.2409], ["H", "2i", 0.3369, 0.1135, 0.0825], ["H", "2i", 0.4514, 0.835, 0.104], ["H", "2i", 0.4828, 0.4253, 0.6554], ["N", "2i", 0.0873, 0.6177, 0.2517], ["N", "2i", 0.2162, 0.2253, 0.4957], ["N", "2i", 0.4705, 0.7056, 0.7367]], "relaxed_in": "r²SCAN+rVV10", "starting_structure": "a measured one from the Crystallography Open Database"}, "ground_state": {"method": "r²SCAN+rVV10", "program": "dft", "energy_above_hull_meV_per_atom": 263, "magnetic_order": "none"}, "notes_on_the_results": {"notes": ["Electrons, whose edge lies at the zone-boundary point k = (0, 0.5, −0.5): 10.1 mₑ at 13° from [011], 24.8 at 15° from [101] and 130 at 5° from [110], with a harmonic mean of 20.4. Their density-of-states mass, with all bands and valleys, is 12.5 mₑ. At the edge's own wavevector, the next band lies 0.25 eV higher. Among the states within 0.1 eV of the edge, that vertical distance falls to about 0.06 eV.", "The valence band comes within 0.02 eV of its top at the zone-boundary point k = (0, 0.5, −0.5) too.", "Holes, whose edge lies at a point near k = (0.14, −0.31, 0.59): 11.4 mₑ at 3° from c, 32.5 at 14° from [1−10] and 140 at 26° from [110], with a harmonic mean of 23.8. Their band comes within 0.02 eV of that edge at the zone-boundary point k = (0, 0.5, −0.5), where the gap counts as direct. Their density-of-states mass, with all bands and valleys, is 13.2 mₑ. At the edge's own wavevector, the next band lies 1.07 eV lower. Among the states within 0.1 eV of the edge, that vertical distance falls to about 0.96 eV.", "The remaining notes are on the crystal's structure and ground state.", "In our tests on crystals of molecules, so narrow a gap in r²SCAN+rVV10 was typically 25 to 40% narrower than HSE06's, which may itself be too narrow."], "on_the_method": {"known_error": "We have no test on crystals of molecules or on bands as narrow as its electrons' and holes', whose masses depend strongly on the functional, and whose real carriers often hop as small polarons."}}, "run_times": {"this_property": ["r²SCAN+rVV10 single point with band energies, 5 runs (58 atoms, 48 k-points): from 20 s (bands at 2 k-points) to 1.7 min (bands at 320 k-points) on 16 vCPUs, summing to 3.6 min.", "BoltzTraP2, band interpolation and Boltzmann transport (58 atoms, 3 bands, 216 irreducible k-points): 3 s on 4 vCPUs (AMD EPYC).", "Together these used 57 vCPU-minutes."]}}